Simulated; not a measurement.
{"formula": "C8H6CrO4", "space_group": "P-1", "property": "effective masses", "method": {"name": "r²SCAN+rVV10 without spin–orbit coupling or phonons, as the bare bands' conductivity masses, averaged over each edge's carriers at 300 K", "program": "The DFT code and BoltzTraP2 26.3.1"}, "notes": ["A carrier's mass is the harmonic mean over directions.", "The distance to the next band is the least at one k-point, among the states within 0.1 eV of the edge.", "A density-of-states mass gives the effective density of states at 300 K, and can lie under the conductivity mass where a band isn't parabolic.", "Values are capped at 50 mₑ. A heavier mass is only rough, and the interpolation's noise can make it far too light.", "Coordinates of k are in the reciprocal axes of the conventional cell.", "The remaining notes are on the crystal's structure and ground state.", "In a crystal of molecules, the gap in r²SCAN+rVV10 was typically 35 to 45% narrower than by G₀W₀ in our tests."], "caution": "Some of these results are doubtful; see the notes after them.", "structure": {"cell": {"a": 6.252, "b": 6.559, "c": 10.789, "alpha": 82.72, "beta": 81.37, "gamma": 71.85}, "sites": [["Cr", "2i", 0.1635, 0.0998, 0.2452], ["H", "2i", 0.0544, 0.3125, 0.4682], ["H", "2i", 0.0728, 0.469, 0.7923], ["H", "2i", 0.2576, 0.5614, 0.6644], ["H", "2i", 0.2679, 0.4574, 0.1252], ["H", "2i", 0.4507, 0.2372, 0.3749], ["H", "2i", 0.5512, 0.2757, 0.1457], ["C", "2i", 0.0492, 0.2021, 0.0903], ["C", "2i", 0.0687, 0.0207, 0.7181], ["C", "2i", 0.0884, 0.3575, 0.3688], ["C", "2i", 0.0868, 0.5699, 0.7061], ["C", "2i", 0.2759, 0.9067, 0.379], ["C", "2i", 0.3202, 0.3133, 0.3141], ["C", "2i", 0.3761, 0.3375, 0.1852], ["C", "2i", 0.3807, 0.8952, 0.1548], ["O", "2i", 0.0238, 0.7492, 1.0044], ["O", "2i", 0.2192, 0.0906, 0.6899], ["O", "2i", 0.3434, 0.7685, 0.454], ["O", "2i", 0.4791, 0.23, 0.9013]], "relaxed_in": "r²SCAN+rVV10", "starting_structure": "a measured one from the Crystallography Open Database"}, "values": {"electron_mass_mₑ": 24, "electron_masses_by_direction_mₑ": {"at 11° from b": 13, "at 12° from a": 33, "at 9° from the normal to the ab plane": "over 50"}, "electron_density_of_states_mass_mₑ": 15, "effective_density_of_conduction_states_at_300_K_per_cm3": 1.5e+21, "conduction_bottom_at": "zone-boundary point k = (0.5, 0, 0)", "distance_to_the_next_conduction_band_eV": 0.01, "hole_mass_mₑ": 49, "hole_masses_by_direction_mₑ": {"at 16° from [101]": 25, "at 15° from [10−1]": "over 50", "at 7° from the normal to the ac plane": "over 50"}, "hole_density_of_states_mass_mₑ": 23, "effective_density_of_valence_states_at_300_K_per_cm3": 2.8e+21, "valence_top_at": "Γ", "distance_to_the_next_valence_band_eV": 0.0}, "ground_state": {"method": "r²SCAN+rVV10", "program": "dft", "energy_above_hull_meV_per_atom": 424, "magnetic_order": "none"}, "notes_on_the_results": {"notes": ["Electrons, whose edge lies at the zone-boundary point k = (0.5, 0, 0): 13.4 mₑ at 11° from b, 33.1 at 12° from a and 55 at 9° from the normal to the ab plane, with a harmonic mean of 24.4. Their density-of-states mass, with all bands and valleys, is 15.2 mₑ. At the edge's own wavevector, the next band lies 0.07 eV higher. Among the states within 0.1 eV of the edge, that vertical distance falls to about 0.01 eV.", "Holes, whose edge lies at Γ: 24.8 mₑ at 16° from [101], 62 at 15° from [10−1] and 220 at 7° from the normal to the ac plane, with a harmonic mean of 49.1. Their density-of-states mass, with all bands and valleys, is 22.9 mₑ. At the edge's own wavevector, the next band lies 0.03 eV lower. Among the states within 0.1 eV of the edge, that vertical distance falls to zero.", "A check of the slopes at some points suggests that the interpolation makes the holes about 8% too heavy.", "The remaining notes are on the crystal's structure and ground state.", "Its volume ends 6% smaller than in the measured structure from which it began. The calculation leaves out thermal and zero-point expansion."], "on_the_method": {"known_error": "We have no test on crystals of molecules or on bands as narrow as its electrons' and holes', whose masses depend strongly on the functional, and whose real carriers often hop as small polarons."}}, "run_times": {"this_property": ["r²SCAN+rVV10 single point with band energies, 5 runs (38 atoms, 24 k-points): from 5 s (bands at 2 k-points) to 33 s (bands at 320 k-points) on 16 vCPUs, summing to 99 s.", "BoltzTraP2, band interpolation and Boltzmann transport (38 atoms, 8 bands, 240 irreducible k-points): 4 s on 4 vCPUs (AMD EPYC).", "Together these used 27 vCPU-minutes."]}}